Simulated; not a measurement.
{"formula": "Y4B3C4", "space_group": "P-1", "property": "plasma frequency and Fermi velocity", "method": {"name": "r²SCAN", "program": "The DFT code and BoltzTraP2 26.3.1", "known_error": "In our tests on 28 metals, its plasma frequencies missed the measured ones by 13% in the median and were mostly too high, most of all in the magnets Fe and FeSn, at 1.7 and 2.6 times the measured."}, "notes": ["BoltzTraP2 interpolated the bands from 730 irreducible k-points. The sums over the Fermi surface are at 300 K, without spin–orbit coupling. The plasma frequency is Drude's, unscreened. All electrons are taken to have one mean free path λ, which isn't calculated. Correlations that make electrons heavier are left out."], "values": {"plasma_frequency_eV": 3.17, "rms_fermi_velocity_1e5_m_per_s": 5.63, "resistivity_times_mean_free_path_1e-16_ohm_m2": 28.9, "lowest_plasma_frequency_eV": 1.94, "highest_plasma_frequency_eV": 3.77, "resistivity_times_mean_free_path_along_best_axis_1e-16_ohm_m2": 21.4, "resistivity_times_mean_free_path_along_worst_axis_1e-16_ohm_m2": 78.5}, "structure": {"cell": {"a": 3.571, "b": 3.604, "c": 11.995, "alpha": 92.61, "beta": 97.17, "gamma": 90.2}, "sites": [["Y", "2i", 0.2257, 0.9778, 0.3487], ["Y", "2i", 0.3685, 0.5506, 0.8621], ["B", "1a", 0, 0, 0], ["B", "2i", 0.1966, 0.5071, 0.5469], ["C", "2i", 0.1263, 0.9406, 0.1185], ["C", "2i", 0.2803, 0.5254, 0.6702]], "relaxed_in": "r²SCAN", "starting_structure": "a calculated one from the Open Quantum Materials Database"}, "ground_state": {"method": "r²SCAN", "program": "dft", "energy_above_hull_meV_per_atom": 0, "magnetic_order": "none"}, "notes_on_the_results": {"notes": ["The plasma frequency is 3.77 eV at 6° from a, 3.48 at 5° from b and 1.94 at 4° from the normal to the ab plane, with a root mean square of 3.17. On their own k-mesh, these sums have 0.17 states per eV and atom at the Fermi level.", "The resistivity times λ is 21.4 × 10⁻¹⁶ Ω m² at 2° from a, 22.6 at 2° from b and 78.5 at 2° from the normal to the ab plane, with a harmonic mean of 28.9."]}, "run_times": {"this_property": ["r²SCAN single point with band energies, 3 runs (11 atoms, 324 k-points): from 11 s (bands at 242 k-points) to 15 s (bands at 730 k-points) on 16 vCPUs (AMD EPYC), summing to 37 s.", "BoltzTraP2, band interpolation and Boltzmann transport, 2 runs (11 atoms, 5 bands): 4 s (242 irreducible k-points) and 6 s (730 irreducible k-points) on 4 vCPUs (AMD EPYC).", "Together these used 11 vCPU-minutes."]}}